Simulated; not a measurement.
{"formula": "Zn2GeSiAs4", "space_group": "I-4", "property": "Seebeck coefficient against doping and temperature", "of": {"carriers": "electrons"}, "method": {"name": "Boltzmann equation at a constant relaxation time, on r²SCAN's bands with spin–orbit coupling", "program": "The DFT code and BoltzTraP2 26.3.1", "known_error": "In our tests on 18 doped crystals with gaps under 1 eV in r²SCAN, it missed 76 measured coefficients by 24 μV/K in the median, and nine in ten by under 100."}, "notes": ["BoltzTraP2 interpolated the bands from 399 k-points that symmetry leaves distinct, and misses further points near the edges by about 1 meV.", "Each mass is that of one parabolic band with as many electrons and the same conductivity or Seebeck coefficient. Those are of the electrons alone, and count the undoped crystal's own among them.", "The values without an axis are for grains of all orientations side by side.", "While one sign of carrier conducts, the coefficient depends on how the relaxation time changes with energy, and not on its length. The second set of values has scattering in proportion to the density of states, which in doped crystals missed measurements by more, nearly always falling short, and sometimes had the wrong sign.", "Doping only moves the Fermi level in the static crystal's bands, which is crude at 10²¹ per cm³. Phonon drag and polarons are left out, and whether the crystal can be so doped or so heated isn't calculated."], "caution": "Some of these results are doubtful; see the notes after them.", "values": {"net_doping_per_cm3": [1e+18, 1e+19, 1e+20, 1e+21], "seebeck_coefficient_microvolt_per_K": {"300 K": [-349, -169, -67, -35], "600 K": [-465, -275, -133, -67], "900 K": [-535, -358, -194, -95]}, "seebeck_coefficient_with_scattering_by_density_of_states_microvolt_per_K": {"300 K": [-290, -114, -2, 6], "600 K": [-380, -189, -37, 7], "900 K": [-437, -249, -79, 4]}, "seebeck_coefficient_by_axis_microvolt_per_K": {"a": {"300 K": [-351, -171, -68, -36], "600 K": [-468, -278, -135, -70], "900 K": [-539, -362, -197, -99]}, "c": {"300 K": [-345, -165, -65, -30], "600 K": [-460, -270, -130, -59], "900 K": [-527, -352, -188, -86]}}, "conductivity_over_relaxation_time_1e18_per_ohm_m_s": {"300 K": [0.14, 1.4, 11, 64], "600 K": [0.13, 1.2, 10, 62], "900 K": [0.11, 1.0, 9.0, 57]}, "conductivity_over_relaxation_time_by_axis_1e18_per_ohm_m_s": {"a": {"300 K": [0.14, 1.3, 11, 66], "600 K": [0.12, 1.2, 10, 64], "900 K": [0.11, 1.0, 9.1, 60]}, "c": {"300 K": [0.15, 1.5, 11, 60], "600 K": [0.13, 1.3, 10, 57], "900 K": [0.11, 1.0, 8.8, 52]}}, "undoped_seebeck_coefficient_microvolt_per_K": {"600 K": -284, "900 K": -170}, "undoped_seebeck_coefficient_with_scattering_by_density_of_states_microvolt_per_K": {"600 K": -557, "900 K": -381}, "undoped_seebeck_coefficient_by_axis_microvolt_per_K": {"a": {"600 K": -294, "900 K": -183}, "c": {"600 K": -267, "900 K": -146}}, "undoped_conductivity_over_relaxation_time_1e18_per_ohm_m_s": {"600 K": 0.00054, "900 K": 0.023}, "undoped_conductivity_over_relaxation_time_by_axis_1e18_per_ohm_m_s": {"a": {"600 K": 0.00053, "900 K": 0.022}, "c": {"600 K": 0.00056, "900 K": 0.023}}, "undoped_carriers_of_each_sign_per_cm3": {"600 K": 2800000000000000.0, "900 K": 1.4e+17}, "fermi_level_above_the_conduction_band_bottom_eV": {"300 K": [-0.04, 0.04, 0.19, 0.46], "600 K": [-0.14, -0.01, 0.16, 0.45], "900 K": [-0.28, -0.1, 0.11, 0.42]}, "conductivity_mass_in_electron_masses": {"300 K": [0.2, 0.2, 0.25, 0.44], "600 K": [0.22, 0.23, 0.27, 0.46], "900 K": [0.27, 0.27, 0.31, 0.49]}, "seebeck_mass_in_electron_masses": {"300 K": [0.32, 0.34, 0.49, 1.2], "600 K": [0.4, 0.42, 0.56, 1.1], "900 K": [0.53, 0.54, 0.65, 1.1]}, "highest_power_factor_over_relaxation_time_1e10_W_per_m_K2_s": {"300 K": 7.6, "600 K": 27, "900 K": 52}, "doping_at_that_power_factor_per_cm3": {"300 K": 1e+21, "600 K": 1e+21, "900 K": 1e+21}, "seebeck_coefficient_at_that_power_factor_microvolt_per_K": {"300 K": -35, "600 K": -67, "900 K": -95}, "with_a_coefficient_of_at_least_100_microvolt_per_K": {"highest_power_factor_over_relaxation_time_1e10_W_per_m_K2_s": {"300 K": 4.4, "600 K": 22, "900 K": 51}, "doping_at_that_power_factor_per_cm3": {"300 K": 3e+19, "600 K": 3e+20, "900 K": 9e+20}, "seebeck_coefficient_at_that_power_factor_microvolt_per_K": {"300 K": -102, "600 K": -100, "900 K": -100}}, "gap_of_these_bands_eV": 0.92}, "structure": {"cell": {"a": 5.64, "c": 11.061}, "sites": [["Zn", "2a", 0, 0, 0], ["Zn", "2c", 0, 0.5, 0.25], ["Ge", "2b", 0, 0, 0.5], ["Si", "2d", 0, 0.5, 0.75], ["As", "8g", 0.243, 0.2559, 0.6276]], "relaxed_in": "r²SCAN", "starting_structure": "a calculated one from the Open Quantum Materials Database"}, "ground_state": {"method": "r²SCAN", "program": "dft", "energy_above_hull_meV_per_atom": 0, "magnetic_order": "none"}, "notes_on_the_results": {"notes": ["The undoped crystal's own electrons and holes change the coefficient by 10 μV/K or more up to 10¹⁸ per cm³ at 900 K, and the second set's often at heavier doping and lower temperature too. Those values hang on the gap, and on giving electrons and holes the same relaxation time. r²SCAN usually makes a gap too narrow. HSE06 gives these bands a gap of 1.34 eV.", "The bands have a gap of 0.92 eV, against a gap of 0.99 eV without spin–orbit coupling.", "Within 0.3 eV of their bottom, the conduction bands have minima at the zone-boundary point k = (0.5, 0.5, 0) (2 valleys), at Γ (one valley, 0.09 eV higher) and at the zone-boundary point k = (0, 0, 1) (one valley, 0.19 eV higher). Here k is in the reciprocal axes of the conventional cell. Valleys with a barrier of under 15 meV between them count as one.", "The undoped values hang on the gap, and the coefficient above all on the assumption that electrons and holes have the same relaxation time. At 600 K they hold only for a perfect crystal, since a real one's defects can outnumber so few carriers. At 300 K the gap is too wide for the sums to give them.", "The highest power factor is sought among the dopings of 10¹⁷ to 10²¹ per cm³ that give the coefficient the carriers' own sign, and leave the Fermi level within 0.5 eV of the gap. At 300, 600 and 900 K it is still rising at one of those limits. At 300, 600 and 900 K its coefficient is under 100 μV/K in size, so the carriers' own conduction of heat would leave a poor thermoelectric.", "The remaining notes are on the crystal's structure and ground state.", "At its size, the gap in r²SCAN is typically 20 to 40% too narrow, by our tests, and can be under half the real one."]}, "run_times": {"this_property": ["r²SCAN+SOC single point with band energies, 4 runs (8 atoms, 4×4×4 k-mesh): from 16 s (bands at 39 k-points) to 46 s (bands at 180 k-points) on 16 vCPUs (AMD EPYC), summing to 2.1 min.", "BoltzTraP2, band interpolation and Boltzmann transport (8 atoms, 14 bands, 399 irreducible k-points): 21 s on 4 vCPUs (AMD EPYC).", "BoltzTraP2, band interpolation and search for valleys (8 atoms, 14 bands, 399 irreducible k-points): 19 s on 4 vCPUs (AMD EPYC).", "Together these used 37 vCPU-minutes."]}}